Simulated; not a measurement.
{"conductor": "Cu3Al (space group Pmmn)", "space_group": "Pmmn (59)", "shape": "a free-standing (010) film with both faces ending in Al and Cu", "atoms_in_the_bare_cut's_repeat": "Al5Cu13", "nominal_thickness_nm_at_r²SCAN's_lattice": 1.16, "series": ["The (010) films of Cu3Al (space group Pmmn) with both faces ending in Al and Cu", "Conductors' bare films of about 1.15 nm in thickness"], "about": "The ballistic conductance counts the channels that are open along the current, with the atoms at rest. It's the most that this perfect periodic structure could pass, with ideal contacts, and isn't a resistivity: a real line conducts far less once it's longer than a mean free path, and roughness can scatter its surface's states most.", "method": "Plane-wave PAW DFT in VASP, in r²SCAN, PBEsol and RPBE, at 450 eV, with the datasets Al and Cu, about 15 Å of vacuum and no dipole correction. The structure is r²SCAN's, and in PBEsol and RPBE it's scaled evenly to that method's own bulk volume, without being relaxed again. The self-consistent run, which gives the work function, has a Gaussian smearing of 0.06 eV, and k-points that span 60 Å or more. In its fixed potential we took the bands and their slopes at 969 k-points in r²SCAN, on a mesh that is 3 times as fine near the Fermi level. Our own script then continued each level linearly across its cell of that mesh, found the chemical potential at 300 K, and averaged the number of open channels over the electrons' energies. The bulk's values are calculated likewise, along the same direction. The nominal thickness is that of a layer that holds the conductor's atoms at the bulk's mean volume for an atom. The excess energy is at 0 K, over as much of the bulk crystal as its atoms make, with the rest as Al metal. That is a lower bound, as the conductor may form a richer compound before it can stand beside that element. 1 fΩ m² is 10⁻¹⁵ Ω m², and one quantum is 77.5 µS.", "structure_found_by": "It's a flat cut through the crystal. It keeps r²SCAN's bulk lattice along its plane, in the shortest repeat. PBEsol relaxed all its atoms, both as cut and from a shaken start with no symmetry. The shaken one ended no lower, to within 7 meV, so r²SCAN then relaxed the other. Longer repeats and other packings weren't searched, so it needn't be the lowest form, and a real film might reconstruct or break up. r²SCAN's relaxation has 0.1 eV of smearing, and k-points that span 40 Å or more. With those it also tried a start with parallel moments and one with mixed signs. No moment of 0.1 μB stayed that lowers the cell by 3 meV, so the final runs start with no spin.", "tests": "Our sums gave free electrons' exact conductance within 1% in one, two and three dimensions, but they can miscount at a node or a small gap, usually upwards, unless the mesh there is very fine. Several metals' bulk conductances are within about 1% of those that a second code, our DFT code, gave by another method, and CoSi's and CuAl2's within 3%. A finer mesh moved most tested bulks' by at most about 1%. In seven films, of Cu, Ru, Mo, NiAl, MoP, CoSi and NbAs, a cutoff of 600 eV, 5 Å more vacuum, denser k-points or a finer mesh for the bands moved r²SCAN's conductance by at most 1.1%, its excess energy by 0.4% and its work function by 0.03 eV (0.7%). ", "lab_check": "The conductance hasn't been checked against measurements. The work functions missed our check, on 24 clean faces of ten elements, in films of 1.5 nm or more, against Derry, Kern and Worth's recommended values (as arXiv:1902.07811 quotes them). On average r²SCAN's were 0.28 eV (5.9%) off, PBEsol's 0.20 eV (4.2%) and RPBE's 0.41 eV (8.7%), mostly too low, where our mark was 5%. Their changes between faces were 38 to 43% off, against a mark of 35%, though about 89% had the right sign.", "results": {"r²SCAN": {"ballistic_conductance_along": {"[100]": {"in_quanta_of_2e2_over_h_per_nm_of_width": 13.7, "per_area_of_the_cross_section_per_fOhm_m2": 0.916, "the_bulk's_per_fOhm_m2": 1.05, "over_the_bulk's": 0.871, "quanta_with_the_chemical_potential_shifted_by_eV": {"-0.2": 14.5, "-0.1": 14.2, "+0.1": 13.2, "+0.2": 13.1}, "conductivity_over_the_bulk's_if_all_states_had_one_lifetime": 0.925}, "[001]": {"in_quanta_of_2e2_over_h_per_nm_of_width": 12.6, "per_area_of_the_cross_section_per_fOhm_m2": 0.844, "the_bulk's_per_fOhm_m2": 0.944, "over_the_bulk's": 0.894, "quanta_with_the_chemical_potential_shifted_by_eV": {"-0.2": 13.7, "-0.1": 13.9, "+0.1": 11.0, "+0.2": 11.6}, "conductivity_over_the_bulk's_if_all_states_had_one_lifetime": 0.889}}, "density_of_states_at_the_chemical_potential_per_eV_and_atom_of_the_conductor": 0.267, "the_bulk's_density_of_states": 0.305, "work_function_eV": 4.3, "excess_energy_eV_per_atom": 0.189, "excess_energy_per_nominal_surface_J_m2": 1.46}, "PBEsol": {"lengths_scaled_by": 0.998, "ballistic_conductance_along": {"[100]": {"in_quanta_of_2e2_over_h_per_nm_of_width": 13.8, "per_area_of_the_cross_section_per_fOhm_m2": 0.925, "the_bulk's_per_fOhm_m2": 1.06, "over_the_bulk's": 0.876, "quanta_with_the_chemical_potential_shifted_by_eV": {"-0.2": 14.7, "-0.1": 14.3, "+0.1": 13.3, "+0.2": 13.3}, "conductivity_over_the_bulk's_if_all_states_had_one_lifetime": 0.928}, "[001]": {"in_quanta_of_2e2_over_h_per_nm_of_width": 12.3, "per_area_of_the_cross_section_per_fOhm_m2": 0.824, "the_bulk's_per_fOhm_m2": 0.957, "over_the_bulk's": 0.861, "quanta_with_the_chemical_potential_shifted_by_eV": {"-0.2": 13.8, "-0.1": 14.0, "+0.1": 11.0, "+0.2": 12.1}, "conductivity_over_the_bulk's_if_all_states_had_one_lifetime": 0.857}}, "density_of_states_at_the_chemical_potential_per_eV_and_atom_of_the_conductor": 0.272, "the_bulk's_density_of_states": 0.322, "work_function_eV": 4.31, "excess_energy_eV_per_atom": 0.196, "excess_energy_per_nominal_surface_J_m2": 1.52}, "RPBE": {"lengths_scaled_by": 1.0232, "ballistic_conductance_along": {"[100]": {"in_quanta_of_2e2_over_h_per_nm_of_width": 13.7, "per_area_of_the_cross_section_per_fOhm_m2": 0.901, "the_bulk's_per_fOhm_m2": 1.01, "over_the_bulk's": 0.889, "quanta_with_the_chemical_potential_shifted_by_eV": {"-0.2": 14.6, "-0.1": 14.2, "+0.1": 13.3, "+0.2": 13.2}, "conductivity_over_the_bulk's_if_all_states_had_one_lifetime": 0.924}, "[001]": {"in_quanta_of_2e2_over_h_per_nm_of_width": 12.0, "per_area_of_the_cross_section_per_fOhm_m2": 0.785, "the_bulk's_per_fOhm_m2": 0.936, "over_the_bulk's": 0.838, "quanta_with_the_chemical_potential_shifted_by_eV": {"-0.2": 13.8, "-0.1": 13.8, "+0.1": 10.8, "+0.2": 11.9}, "conductivity_over_the_bulk's_if_all_states_had_one_lifetime": 0.814}}, "density_of_states_at_the_chemical_potential_per_eV_and_atom_of_the_conductor": 0.283, "the_bulk's_density_of_states": 0.336, "work_function_eV": 4.14, "excess_energy_eV_per_atom": 0.151, "excess_energy_per_nominal_surface_J_m2": 1.11}}, "agreement_on_the_conductance_per_area": {"[100]": {"range_across_methods_as_percent_of_their_mean": 3, "it_is": "below the bulk's in every method"}, "[001]": {"range_across_methods_as_percent_of_their_mean": 7, "it_is": "below the bulk's in every method"}}, "inside_the_film": {"about": "In r²SCAN. The shares of the conductance along [100] weigh each state by its projections on the atoms' spheres, which favour d orbitals.", "layers": 9, "spacings_of_the_top_layers_in_the_bulk_and_here_A": [[1.284, 1.153], [1.284, 1.36], [1.284, 1.26]], "percent_of_the_conductance_by_layer_from_the_top": [["AlCu", 9.3], ["Cu2", 13.6], ["AlCu", 8.8], ["Cu2", 13.9], ["AlCu", 9.1], ["Cu2", 13.9], ["AlCu", 8.8], ["Cu2", 13.6], ["AlCu", 9.3]]}, "structure_in_r²SCAN": {"repeat_A": [[4.1885, 0.0, 0.0], [0.0, 4.4724, 0.0]], "currents'_directions": {"[100]": [1.0, 0.0, 0.0], "[001]": [0.0, -1.0, 0.0]}, "atoms_A": [["Cu", 2.094, -1.522, 7.567], ["Al", 0.0, -2.927, 7.584], ["Cu", 2.094, 0.731, 8.716], ["Cu", 0.0, -0.707, 8.741], ["Cu", 0.0, -2.987, 10.111], ["Al", 2.094, -1.491, 10.066], ["Cu", 0.0, -0.744, 11.347], ["Cu", 2.094, 0.724, 11.35], ["Cu", 2.094, -1.506, 12.65], ["Al", 0.0, -3.002, 12.65], ["Cu", 2.094, 0.724, 13.95], ["Cu", 0.0, -0.744, 13.953], ["Cu", 0.0, -2.987, 15.189], ["Al", 2.094, -1.491, 15.234], ["Cu", 0.0, -0.707, 16.559], ["Cu", 2.094, 0.731, 16.584], ["Cu", 2.094, -1.522, 17.733], ["Al", 0.0, -2.927, 17.716]]}, "run_times": ["r²SCAN relaxation of a bulk crystal, in VASP, 4 runs (1 to 8 atoms): 12 to 342 s each on 16 vCPUs (AMD EPYC, Intel Xeon).", "r²SCAN bands of a bulk crystal, in VASP (8 atoms): 1,508 s on 32 vCPUs (AMD EPYC).", "PBEsol relaxation of a bulk crystal, in VASP, 4 runs (1 to 8 atoms): 6 to 283 s each on 16 vCPUs (AMD EPYC).", "PBEsol bands of a bulk crystal, in VASP (8 atoms): 558 s on 32 vCPUs (AMD EPYC).", "RPBE relaxation of a bulk crystal, in VASP, 4 runs (1 to 8 atoms): 6 to 241 s each on 16 vCPUs (AMD EPYC).", "RPBE bands of a bulk crystal, in VASP (8 atoms): 674 s on 32 vCPUs (AMD EPYC).", "PBEsol relaxation of a film, in VASP, 2 runs (18 atoms): 319 to 715 s each on 16 vCPUs (Intel Xeon).", "r²SCAN relaxation of a film, in VASP (18 atoms): 318 s on 16 vCPUs (AMD EPYC).", "r²SCAN single point of a film, in VASP, 2 runs (18 atoms): 1,118 to 1,147 s each on 16 vCPUs (AMD EPYC).", "r²SCAN bands of a film, in VASP (18 atoms): 14,078 s on 16 vCPUs (AMD EPYC).", "r²SCAN single point of a bulk crystal, in VASP, 2 runs (1 to 8 atoms): 20 to 508 s each on 16 vCPUs (AMD EPYC).", "PBEsol bands of a film, in VASP (18 atoms): 6,815 s on 16 vCPUs (Intel Xeon).", "PBEsol single point of a bulk crystal, in VASP, 2 runs (1 to 8 atoms): 5 to 266 s each on 16 vCPUs (AMD EPYC).", "RPBE bands of a film, in VASP (18 atoms): 9,475 s on 16 vCPUs (AMD EPYC).", "RPBE single point of a bulk crystal, in VASP, 2 runs (1 to 8 atoms): 37 to 247 s each on 16 vCPUs (AMD EPYC)."]}